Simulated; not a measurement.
{"formula": "SrCaMnTiO6", "space_group": "P2_1", "property": "band gap and magnetic moments under pressure", "method": {"name": "r²SCAN+U (U = 1.7 eV on Mn and 1.4 eV on Ti), from cells of slightly less and more volume with the shape and atoms relaxed, at 0 K", "program": "dft", "known_error": "In our tests of r²SCAN on nine mostly stiff crystals without moments, the gap's dE/d ln V was on average 1.0 eV from the measured one and its dE/dP 7 meV per GPa, though a soft crystal's error per GPa can be many times that, and those tests say nothing of a magnet's slopes."}, "notes": ["The remaining notes are on the crystal's structure and ground state.", "In our tests on oxides, the gap in r²SCAN with a U missed measured ones by 0.5 eV on average, and was about as often too wide as too narrow.", "r²SCAN+U can choose the wrong magnetic order, or give one to a crystal that really has none."], "values": {"gap_slope_with_pressure_meV_per_GPa": 33.6, "gap_slope_with_log_volume_eV": -6.4, "least_direct_gap_slope_with_log_volume_eV": -6.4, "log_moment_slope_with_log_volume": 0.46, "hydrostatic_bulk_modulus_GPa": 191}, "structure": {"cell": {"a": 5.402, "b": 5.393, "c": 7.624, "beta": 90.04}, "sites": [["Sr", "2a", 0.2471, 0, 0.0005], ["Ca", "2a", 0.2523, 0.9666, 0.4998], ["Mn", "2a", 0.2484, 0.4877, 0.2539], ["Ti", "2a", 0.2484, 0.4871, 0.745], ["O", "2a", 0.0177, 0.7631, 0.7679], ["O", "2a", 0.0239, 0.7562, 0.2323], ["O", "2a", 0.1925, 0.4976, 0.4963], ["O", "2a", 0.2898, 0.4872, 0.0034], ["O", "2a", 0.474, 0.2203, 0.2827], ["O", "2a", 0.4827, 0.2139, 0.7172]], "relaxed_in": "r²SCAN+U (U = 1.7 eV on Mn and 1.4 eV on Ti)", "starting_structure": "a calculated one from the Materials Project"}, "ground_state": {"method": "r²SCAN+U", "program": "dft", "energy_above_hull_meV_per_atom": 12, "band_gap_eV": 1.87, "magnetic_order": "antiferromagnetic"}, "notes_on_the_results": {"notes": ["With 2% less and more volume (steps of 0.02 in ln V), and the shape and atoms relaxed, in the same magnetic order, the pressure changes by +3.98 and −3.64 GPa, which is a bulk modulus of 191 GPa. Each 1% of volume changes a by 0.31%, b by 0.35% and c by 0.34%, and the angles too.", "The r²SCAN+U gap changes by +129 meV when squeezed and by −127 meV when stretched, so dE/d ln V is −6.40 eV and dE/dP is 33.6 meV per GPa.", "The gap stays direct, so the least direct gap has nearly the same slope.", "The integral of the spin density's size, which is 0.33 μB per atom, changes by −0.87% when squeezed and by +0.95% when stretched, so d ln m/d ln V is 0.46."]}, "run_times": {"this_property": ["r²SCAN+U relaxation in a fixed cell, 11 runs (40 atoms, 96 k-points, spin-polarised): from 70 s (2 steps) to 5.8 min (4 steps) on 16 vCPUs, summing to 36 min.", "r²SCAN+U single point with band energies, 3 runs (40 atoms, 96 k-points, bands at 44 k-points, spin-polarised): 2.5 to 4.0 min each on 16 vCPUs (Intel Xeon), summing to 10 min.", "Together these used 12 vCPU-hours."]}}